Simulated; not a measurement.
{"formula": "PbCuOsO5", "space_group": "C2/c", "property": "Bader charges", "method": {"name": "r²SCAN+U (U = 3 eV on Cu), with Bader's analysis of the density", "program": "our DFT code", "known_error": "In our tests on over 100 crystals, our DFT code's and VASP's mean charges of an element differed by 0.01 e in the median, and by about 0.3 e at most, in perchlorates, where our DFT code's match a calculation with all the electrons."}, "notes": ["Sites are numbered by element in the order of the structure's list, and are given only where an element's atoms differ by 0.05 e or more.", "A Bader charge is not an oxidation state: in a salt it's usually smaller, and in an alloy it also counts how the atoms share the space.", "Our own script averages the atoms' charges, and gives any maximum of the density on a bond between two like atoms of a non-metal or metalloid to those atoms.", "Electrons between the atoms, as in an electride, count as an atom's unless the density has a maximum there.", "The values leave out spin–orbit coupling.", "The remaining notes are on the crystal's structure and ground state.", "r²SCAN+U can choose the wrong magnetic order, or give one to a crystal that really has none."], "caution": "The crystal's structure or ground state is in some doubt; see the notes after the results.", "structure": {"cell": {"a": 6.944, "b": 9.46, "c": 7.398, "beta": 116.64}, "sites": [["Pb", "4e", 0, 0.3163, 0.25], ["Cu", "4e", 0, 0.6929, 0.25], ["Os", "4a", 0, 0, 0], ["O", "4e", 0, 0.0607, 0.25], ["O", "8f", 0.0918, 0.1922, 0.5864], ["O", "8f", 0.2185, 0.45, 0.9022]], "relaxed_in": "r²SCAN+U (U = 3 eV on Cu)", "starting_structure": "a calculated one from the Alexandria database"}, "values": {"mean_charges_e": {"Pb": 1.55, "Cu": 0.99, "Os": 2.63, "O": -1.03}, "charges_of_unlike_sites_e": {"O1": -1.05, "O2": -1.08, "O3": -0.98}, "mean_basin_volumes_Å3": {"Pb": 21.1, "Cu": 12.4, "Os": 9.9, "O": 13.0}}, "ground_state": {"method": "r²SCAN+U", "program": "our DFT code", "energy_above_hull_meV_per_atom": 49, "magnetic_order": "antiferromagnetic"}, "notes_on_the_results": {"notes": ["The remaining notes are on the crystal's structure and ground state.", "The crystal comes out as a metal with its U, which suits insulators: a U favours moments, and an order of charges or orbitals that would open a gap can be missed.", "Spin–orbit coupling takes the ground state's density of states at the Fermi level from 0.06 to 0.10 per eV per atom."]}, "run_times": {"this_property": ["Our DFT code, r²SCAN+U single point with Bader charges (32 atoms, 240 k-points, spin-polarised): 2.0 min on 16 vCPUs (Intel Xeon)."]}}